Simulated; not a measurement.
{"formula": "MgZn3O4", "space_group": "Cm", "property": "second-order optical susceptibility", "method": {"name": "r²SCAN perturbation theory to third order, for the electrons at low frequency with the ions held", "program": "The DFT code, with our own scripts for the figures over directions", "known_error": "In our tests on 17 crystals with gaps over 1.5 eV in r²SCAN, a main entry was typically 15% from the one measured with infrared light and at worst 3 times it, in NaNO₂, and small entries were far rougher."}, "notes": ["The response has local fields but no excitons, and keeps r²SCAN's own gap, which is about 1.8 eV on its k-mesh, though a mesh can miss the band edges.", "d is half of χ⁽²⁾, in Voigt's notation with x along a, y along b and z normal to both. Symmetry, and Kleinman's at low frequency, gives the entries that aren't listed, and all change sign in the inverted crystal.", "A powder's d is Kurtz and Perry's root mean square over orientations, which ignores phase matching. The largest d is a size, without its sign.", "Miller's ratio is the powder's d over the cube of the mean linear susceptibility.", "A direction in square brackets is a lattice vector's.", "r²SCAN can make the gap of an oxide of Zn far too narrow and the electrons' response too large, as in our tests it made ZnO's d₃₃ three times what Zu et al. (arXiv:2304.14532) measured.", "The remaining notes are on the crystal's structure and ground state.", "The gap of an oxide of Zn, Cd, In or tetravalent Sn in r²SCAN is often half the real one."], "structure": {"cell": {"a": 11.784, "b": 3.25, "c": 5.609, "beta": 118.43}, "sites": [["Mg", "2a", 0, 0, 0], ["Zn", "2a", 0.2474, 0, 0.9094], ["Zn", "2a", 0.4985, 0, 0.495], ["Zn", "2a", 0.7481, 0, 0.4147], ["O", "2a", 0.0565, 0, 0.7219], ["O", "2a", 0.3064, 0, 0.3042], ["O", "2a", 0.5571, 0, 0.2204], ["O", "2a", 0.8096, 0, 0.8084]], "relaxed_in": "r²SCAN", "starting_structure": "a calculated one from the Materials Project"}, "values": {"powder_d_pm_per_V": 5.15, "largest_d_with_pump_and_harmonic_polarised_alike_pm_per_V": 10.5, "light_polarised_for_that_d": "along [101]", "d_pm_per_V": {"d31": 6.2, "d11": 4.82, "d33": -4.63, "d12": -4.17, "d13": 1.48, "d32": -0.69}, "refractive_indices_for_light_polarised": {"at θ = 24° from z and φ = 180° from x": 1.943, "along b": 1.955, "at θ = 66° from z and φ = 0° from x": 1.96}, "miller_ratio_pm_per_V": 0.232}, "ground_state": {"method": "r²SCAN", "program": "dft", "energy_above_hull_meV_per_atom": 25, "magnetic_order": "none"}, "run_times": {"this_property": ["r²SCAN DFPT Raman tensors and χ⁽²⁾ with their ground state (8 atoms, 196 k-points, 1,568-point k-mesh for the density and further k-points of its own for the field's response): 4.3 min on 16 vCPUs (AMD EPYC)."]}}